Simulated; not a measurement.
{"formula": "MnO", "space_group": "Fm-3m", "property": "relaxed structure and formation energy", "method": {"name": "r²SCAN+U (U = 1.7 eV on Mn)", "program": "dft", "known_error": "On oxides and halides with a U in our tests, it missed measured formation enthalpies by 0.03 eV per atom and volumes by 1% on average. Its competing phases and elements may have used one too. Put on one zero, their energies agreed within 0.13 meV per atom in nine of ten, but about one magnetic run in fifty ended in another state."}, "notes": ["A learned potential took the relaxation's first steps, and DFT finished it. No distortion of lower symmetry was looked for, except any that an order of spins or orbitals brings, so the crystal may be unstable against one.", "The hull is built from a list of measured and predicted phases of these elements, in the same method. Most of those were relaxed by a learned potential and then loosely by DFT, which in a few left the potential's cell as it was.", "The energies of the metals with a U, and of O₂, F₂ and Cl₂, each have a shift that is fitted to measured formation enthalpies.", "The formation energy is relative to Mn's fitted energy and O₂'s fitted energy.", "Its gap is called direct or indirect in the zone of the magnetic cell, which is twice as large as the crystal's primitive cell and folds its bands.", "In our tests on oxides of divalent Mn or Ni, the gap in r²SCAN with a U was mostly too narrow, by up to 1.8 eV.", "r²SCAN+U can choose the wrong magnetic order, or give one to a crystal that really has none."], "caution": "Some of these results are doubtful; see the notes after them.", "structure": {"cell": {"a": 4.442}, "sites": [["Mn", "4a", 0, 0, 0], ["O", "4b", 0.5, 0.5, 0.5]], "relaxed_in": "r²SCAN+U (U = 1.7 eV on Mn)", "before_relaxation": {"source": "a measured one from the Crystallography Open Database", "space_group": "Fm-3m", "cell": {"a": 4.446}, "sites": [["Mn", "4a", 0, 0, 0], ["O", "4b", 0.5, 0.5, 0.5]]}}, "values": {"formation_energy_eV_per_atom": -1.97, "energy_above_hull_meV_per_atom": 0, "band_gap_eV": 2.09, "gap_is_direct": false, "least_direct_gap_eV": 2.7, "density_g_per_cm3": 5.38, "volume_Å3_per_atom": 10.95, "magnetic_order": "antiferromagnetic", "kind_of_order_is_decided_in_this_method": true, "net_moment_μB_per_formula_unit": 0.0, "dimensions_of_bonding": 3, "is_polar": false, "nearest_neighbours_Å": {"Mn–O": 2.22}, "neighbours": {"Mn": "6 O at 2.22 Å [MnO₆ octahedron]", "O": "6 Mn at 2.22 Å"}, "shortest_distances_of_other_pairs_Å": {"Mn–Mn": 3.14}, "lowest_mixture_of_other_formulas": [{"formula": "Mn17O18", "space_group": "P-1", "share_of_atoms": 0.972, "formation_energy_eV_per_atom": -1.964, "structure_is_by_analogy": true}, {"formula": "Mn", "share_of_atoms": 0.028}], "energy_above_that_mixture_meV_per_atom": -60}, "measured": ["Measured at an unlisted temperature: a = 4.446 Å (Zhang, Physics and Chemistry of Minerals, 1999; COD 9006658). The relaxed volume is 0.3% smaller.", "The measured enthalpy of formation is −1.994 eV per atom, at room temperature, taken here to be of the form with space group Fm-3m (quoted by Friedrich et al., arXiv:1811.08952, 2018).", "The measured band gap is 3.9 ± 0.4 eV, at an unstated temperature, by photoemission and inverse photoemission, taken here to be of the form with space group Fm-3m (quoted by Cipriano et al., Journal of Chemical Theory and Computation, 2020).", "The measured magnetic order is antiferromagnetic, in ferromagnetic (111) sheets, each antiparallel to the next, at 5 K, by neutron diffraction, on a powder (Frandsen and Billinge, arXiv:1410.6377, 2014).", "The measured ordered moment of its Mn atoms is 4.61 μB, at 2 K, by neutron diffraction, on a powder (Pomjakushin, Acta Crystallographica Section B: Structural Science, Crystal Engineering and Materials, 2024).", "The measured Néel temperature is 118 K, by neutron diffraction, on a single crystal (Chung et al., arXiv:cond-mat/0308188, 2003).", "The measured Weiss temperature is −548 K (quoted by Rudolf et al., arXiv:0707.0820, 2007).", "The measured bulk modulus is 154 GPa (quoted by Eckhoff et al., arXiv:2001.10975, 2020).", "The measured melting point is 2123 K (assessed by Kracek, U.S. Geological Survey Bulletin 1144-D, 1963).", "The measured heat capacity is 22.09 J/(K·mol of atoms), at 300 K (quoted by Nath et al., arXiv:1603.06924, 2016).", "The measured standard entropy is 29.51 J/(K·mol of atoms), at 298 K (quoted by Jacob et al., High Temperature Materials and Processes, 2011).", "The measured linear thermal expansion is 11.4 × 10⁻⁶/K, at 293 K, by dilatometry, on a single crystal (Suzuki et al., Journal of Physics of the Earth, 1979).", "The measured highest infrared-active phonon that isn't an LO mode is 267 cm⁻¹, at room temperature, by infrared reflectivity, on a single crystal (Kant et al., 2010).", "The measured static permittivity is 20.75, against 18.05 to 18.92 at radio frequencies, at room temperature, from infrared reflectivity, on a single crystal (Rudolf et al., arXiv:0707.0820, 2007).", "Another published value of the static permittivity is 18, at room temperature (quoted by Hoang, arXiv:1412.4688, 2014).", "The measured electronic permittivity is 4.87, at room temperature, by infrared reflectivity, on a single crystal (Kant et al., 2010).", "The measured refractive index is 2.17, for visible light (quoted by Fleischer et al., U.S. Geological Survey Bulletin 1627, 1984).", "The measured elastic constants are C₁₁ = 223 GPa, C₁₂ = 120 GPa and C₄₄ = 79 GPa, at room temperature, on a single crystal (quoted by Eklund et al., Crystal Growth & Design, 2023). In a magnet, the spins and their domains can soften a measured modulus.", "A measured enthalpy of formation is usually for about 298 K, and from the elements in their standard states. It includes zero-point motion and the heat that the compound and its elements take up from 0 K, which a calculated formation energy leaves out.", "A measured gap includes the effects of vibrations and of spin–orbit coupling, which usually narrow it, and an optical one is lower again by the exciton's binding. Where the gap is indirect, a value that isn't said to be direct or indirect may be the lowest direct gap.", "A real order can be non-collinear, or repeat over a longer distance than any of the few arrangements that are calculated.", "An ordered moment that is measured by neutrons includes the orbital part, and in an antiferromagnet is lowered by zero-point fluctuations of the spins, while a calculated one is the spin within a sphere.", "Measured: band gap 4.1 eV (powder, O K-edge x-ray emission and absorption).", "Measured: band gap 3.7 eV.", "Measured: band gap 4.13 eV (powder, UV-vis spectroscopy).", "Measured: density 5.37 g/cm³ (296 K).", "Measured: density 5.43 g/cm³ (293 K).", "Measured: density 5.36 g/cm³ (manganosite, specific gravity of mineral).", "Measured: formation enthalpy -384.9 kJ/mol (298 K).", "Measured: formation enthalpy -385.3 kJ/mol (rocksalt, 298 K).", "Measured: volume 10.96 Å³/atom (diffraction).", "Measured: volume 10.97 Å³/atom (diffraction).", "Measured: volume 11.02 Å³/atom (diffraction)."], "notes_on_the_results": {"notes": ["Through its 6 O, Mn shares edges with 12 Mn, and corners with 6 Mn (Mn–O–Mn 180°).", "Another structure of this formula, a measured one (COD 4117966) in space group P6_3mc, lies 4 meV per atom above the crystal, which counts as a tie, and its volume is about 21% larger.", "The relaxed crystal is itself among the listed phases, one from the Materials Project, and the Materials Project or the COD lists a sample in its space group.", "The lowest calculated mixture of competing phases rests on the fitted energy of Mn, with which that metal's compounds are usually off by 0.1 eV for each of its atoms, and seldom by over 0.3. Alloys and other metal-rich compounds of Mn are left out in r²SCAN+U, and one of them might lower the mixture.", "In its magnetic order, a distortion strains the crystal by up to 1.4%, which is averaged out in the structure that is given.", "Occupations of the d shells' natural orbitals, out of 1 for each spin, with U = 1.7 eV on Mn: Mn, majority 1.00 × 3, 0.99 × 2 and minority 0.10 × 2, 0.04 × 2, 0.03."]}, "run_times": {"relaxation_and_ground_state": ["r²SCAN+U single point, 13 runs (spin-polarised): from 3 s (2 atoms, 1,024 k-points, light settings) to 18 s (4 atoms, 512 k-points, light settings) on 4 vCPUs (Intel Xeon), summing to 93 s.", "r²SCAN+U search for the lowest filling of the orbitals (2 atoms, 5×5×5 k-mesh, spin-polarised, light settings): 3 s on 4 vCPUs (Intel Xeon).", "r²SCAN+U relaxation, 2 runs (spin-polarised): 9 s (4 atoms, 196 k-points, 6 steps) and 10 s (2 atoms, 9×9×9 k-mesh, 4 steps) on 4 vCPUs (Intel Xeon).", "r²SCAN+U single point with band energies, 2 runs (4 atoms, 864 k-points, spin-polarised): 8 s (bands at 18 k-points) and 13 s (bands at 150 k-points) on 4 vCPUs (Intel Xeon).", "Together these used 9.1 vCPU-minutes."]}}